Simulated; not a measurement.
{"material": "amorphous Si₄₉Al₂₁Ge₁₅Zn₁₅ oxide", "family": "silicate glasses and oxynitrides", "design": {"base": "Si", "second": "Zn", "second_percent": 15, "third": "Al", "third_percent": 21, "fourth": "Ge", "fourth_percent": 15, "nitrogen": 0}, "nominal_atomic_percent": {"Al": 7.65, "Ge": 5.46, "O": 63.57, "Si": 17.85, "Zn": 5.46}, "method": "One cell of this glass, which learned potentials quenched from the melt and DFT then relaxed. One cell's values scatter about the glass's. Springs kept the hot anions from pairing. So fast a quench leaves more disorder than a real glass has, and the composition may really crystallise or unmix. VASP then calculated the cells in r²SCAN+rVV10 at one k-point, without spin. A cell counts as relaxed if no force is over 0.15 eV/Å. A learned potential proposes how the ions follow a strain or a field, and directions in which it slides are pinned. That can leave one cell's modulus a fifth too high. The moduli are Voigt's averages, an upper bound. Neighbours are counted within 1.32 times the cation's usual distance to its three nearest anions, and their means are over the cations. The mean bond length averages each kind of bond's median. The formation energy is from the elements' crystals and molecules, whose runs had their own cutoff and k-meshes, with no correction. The electrons' responses are plain r²SCAN's. The spectrum is of independent electrons on a finer mesh, with the empty bands raised by HSE06's shift. Tauc's line is fitted where α is 30,000 to 200,000 per cm, and no gap is given where it ends well below the cells' lowest transitions. The index is at 633 nm, from ε∞ in a finite field, with that spectrum's dispersion.", "check_against_measurements": {"summary": "Against measurements on dense films and bulk glasses of oxides and oxynitrides, this method's mean error, and its root-mean-square error in a change, were: density 1% low and 5% (45 cases); Young's modulus 18% low and 21% (29 cases); index 1% high and 3% (34 cases); dielectric constant κ 3% low and 37% (76 cases); Tauc gap 13% low and 23% (31 cases, and 1 with no value). Over amorphous materials of all sorts, they were 1% high and 2% for 50 bond lengths, and 1% high and 13% for 53 coordination numbers. No formation energy or thermal conductivity was compared.", "properties": {"density": {"bar": "met", "least_change_taken_as_resolved": "12%"}, "Young's modulus": {"bar": "missed, with an error in a change of 21% (23% among films), against a bar of 11% and 64% for predicting no change", "least_change_taken_as_resolved": "26%"}, "refractive index": {"bar": "missed, with an error in a change of 4.1% among films, against a bar of 3.5% and 19% for predicting no change", "least_change_taken_as_resolved": "7%"}, "dielectric constant κ": {"bar": "missed, with an error in a change of 37% (45% among films), against a bar of 15% and 90% for predicting no change", "least_change_taken_as_resolved": "45%"}, "Tauc gap": {"bar": "missed, with an error in a change of 23%, against a bar of 9% and 39% for predicting no change", "least_change_taken_as_resolved": "26%"}, "mean bond length": {"bar": "missed, with an error in a change of 2.7% among films, against a bar of 2% and 22% for predicting no change", "least_change_taken_as_resolved": "4%"}, "mean coordination number": {"bar": "missed, with an error in a change of 13% (15% among films), against a bar of 10% and 69% for predicting no change", "least_change_taken_as_resolved": "17%"}}}, "atoms_in_the_cell": {"Al": 8, "Ge": 5, "O": 64, "Si": 18, "Zn": 6}, "density_g_per_cm3": 2.688, "youngs_modulus_gpa": 60.914, "mean_coordination": 4.0, "mean_bond_length_angstrom": 1.725, "formation_energy_ev_per_atom": -2.614, "static_dielectric_constant": 5.266, "refractive_index": 1.524, "tauc_gap_ev": 5.256, "bulk_modulus_gpa": 36.437, "shear_modulus_gpa": 24.937, "electronic_dielectric_constant": 2.29, "hse06_gap_between_levels_at_gamma_ev": 3.859, "failures": [], "structure_from_the_learned_potential": {"cubic_cell_side_angstrom": 11.647, "positions_angstrom": {"Al": [[4.818, 7.698, 2.632], [10.312, 4.2, 1.129], [0.226, 7.668, 10.285], [8.084, 2.395, 4.995], [6.708, 3.129, 7.215], [2.822, 9.693, 1.024], [5.356, 2.275, 0.73], [0.511, 11.333, 2.568]], "Ge": [[5.685, 6.175, 6.92], [0.719, 2.691, 2.705], [4.486, 10.04, 7.126], [1.105, 1.463, 10.022], [0.101, 7.022, 5.113]], "O": [[3.413, 9.818, 8.463], [2.108, 11.24, 1.757], [1.699, 11.636, 9.316], [7.03, 4.792, 1.512], [4.145, 9.261, 2.039], [1.191, 9.078, 9.642], [8.737, 7.373, 3.487], [10.992, 1.346, 10.114], [7.798, 9.894, 5.67], [3.958, 1.882, 5.107], [7.127, 4.102, 9.133], [5.897, 2.235, 10.757], [0.205, 4.098, 1.967], [8.461, 9.996, 3.157], [9.096, 3.101, 1.773], [5.664, 11.598, 4.272], [11.184, 10.148, 1.851], [0.993, 11.485, 4.291], [4.627, 3.852, 0.958], [6.71, 2.111, 1.808], [0.652, 10.344, 6.64], [11.268, 7.74, 2.74], [10.767, 7.798, 8.814], [7.563, 3.556, 3.834], [11.444, 1.175, 6.199], [1.534, 8.561, 1.125], [6.034, 9.335, 7.53], [10.768, 7.749, 6.314], [4.735, 0.053, 6.756], [11.064, 3.856, 6.444], [10.837, 5.862, 4.234], [3.693, 9.182, 5.78], [8.072, 8.393, 1.117], [8.368, 6.258, 10.128], [2.326, 2.021, 2.501], [8.518, 2.23, 10.488], [10.858, 8.104, 0.048], [4.009, 6.683, 6.631], [1.72, 1.566, 0.032], [4.95, 6.464, 1.508], [6.494, 1.939, 5.809], [10.654, 3.767, 11.142], [6.873, 1.815, 8.349], [6.32, 8.526, 3.153], [5.816, 4.501, 6.627], [8.514, 8.249, 7.554], [5.886, 5.549, 10.942], [3.138, 10.21, 11.075], [9.509, 5.717, 7.45], [1.518, 2.929, 9.243], [4.246, 0.949, 1.021], [10.231, 10.705, 5.006], [0.894, 2.802, 4.484], [10.016, 3.425, 8.71], [0.973, 6.186, 10.4], [9.915, 2.562, 4.523], [8.437, 3.391, 6.577], [6.217, 6.513, 8.549], [11.351, 1.253, 2.339], [1.711, 7.317, 5.468], [9.814, 5.817, 1.601], [3.871, 7.23, 3.994], [8.357, 0.673, 4.285], [6.648, 7.344, 5.949]], "Si": [[10.023, 2.661, 10.134], [11.214, 2.602, 5.443], [8.643, 10.737, 4.571], [7.504, 3.429, 2.249], [7.871, 8.542, 2.668], [7.23, 8.704, 6.64], [6.93, 5.65, 9.735], [10.06, 6.645, 2.947], [3.408, 7.605, 5.446], [5.551, 5.158, 0.836], [11.612, 8.669, 1.39], [11.612, 11.302, 5.604], [7.07, 2.515, 9.765], [2.418, 10.213, 9.665], [9.706, 4.112, 7.318], [5.212, 0.941, 5.439], [9.785, 7.287, 7.622], [2.696, 1.056, 1.192]], "Zn": [[5.244, 10.357, 3.086], [9.459, 1.502, 2.833], [2.396, 1.231, 4.562], [0.233, 9.225, 7.965], [8.85, 7.196, 11.629], [1.004, 4.48, 10.011]]}}, "structure_relaxed_by_dft": {"cubic_cell_side_angstrom": 11.56, "positions_angstrom": {"Al": [[4.764, 7.61, 2.632], [10.301, 4.196, 1.084], [0.17, 7.622, 10.23], [8.034, 2.428, 4.938], [6.674, 3.125, 7.183], [2.796, 9.589, 1.031], [5.358, 2.184, 0.754], [0.511, 11.253, 2.57]], "Ge": [[5.608, 6.142, 6.856], [0.756, 2.701, 2.671], [4.41, 9.975, 7.04], [1.166, 1.476, 9.901], [0.053, 7.069, 4.884]], "O": [[3.326, 9.648, 8.354], [2.065, 11.137, 1.701], [1.769, 11.557, 9.224], [6.996, 4.752, 1.405], [4.091, 9.171, 2.067], [1.119, 9.044, 9.634], [8.597, 7.291, 3.484], [10.963, 1.338, 9.988], [7.704, 9.859, 5.619], [3.933, 1.974, 5.111], [7.03, 4.012, 9.018], [5.861, 2.154, 10.68], [0.266, 4.126, 1.938], [8.404, 9.918, 3.128], [9.084, 3.11, 1.729], [5.592, 0.005, 4.231], [11.081, 10.019, 1.961], [1.017, 11.432, 4.27], [4.598, 3.744, 1.006], [6.74, 2.073, 1.797], [0.69, 10.28, 6.599], [11.172, 7.631, 2.924], [10.68, 7.74, 8.725], [7.544, 3.617, 3.778], [11.374, 1.199, 6.18], [1.535, 8.435, 1.248], [5.953, 9.283, 7.482], [10.654, 7.748, 6.171], [4.663, 0.089, 6.717], [11.022, 3.874, 6.402], [10.648, 5.722, 4.27], [3.663, 9.144, 5.653], [7.958, 8.315, 1.11], [8.273, 6.076, 10.137], [2.352, 1.994, 2.485], [8.485, 2.204, 10.416], [10.773, 7.986, 0.156], [3.932, 6.687, 6.635], [1.774, 1.592, 0.006], [4.9, 6.392, 1.484], [6.465, 1.958, 5.758], [10.651, 3.739, 11.028], [6.86, 1.737, 8.258], [6.236, 8.47, 3.174], [5.738, 4.465, 6.565], [8.437, 8.238, 7.5], [5.718, 5.419, 10.798], [3.148, 10.056, 10.99], [9.403, 5.717, 7.368], [1.599, 2.926, 9.096], [4.26, 0.855, 1.051], [10.161, 10.658, 4.97], [0.921, 2.807, 4.446], [9.931, 3.425, 8.629], [0.951, 6.152, 10.333], [9.862, 2.561, 4.472], [8.379, 3.397, 6.508], [6.193, 6.467, 8.475], [11.292, 1.261, 2.289], [1.652, 7.314, 5.39], [9.732, 5.785, 1.583], [3.838, 7.092, 3.979], [8.282, 0.701, 4.222], [6.58, 7.301, 5.885]], "Si": [[9.985, 2.646, 10.035], [11.154, 2.619, 5.405], [8.573, 10.685, 4.533], [7.497, 3.429, 2.198], [7.772, 8.484, 2.662], [7.151, 8.665, 6.59], [6.834, 5.552, 9.653], [9.891, 6.491, 3.005], [3.334, 7.551, 5.396], [5.472, 5.077, 0.807], [11.529, 8.555, 1.491], [11.544, 11.243, 5.58], [7.035, 2.426, 9.683], [2.404, 10.102, 9.592], [9.646, 4.126, 7.24], [5.164, 0.992, 5.414], [9.716, 7.283, 7.488], [2.709, 1.032, 1.178]], "Zn": [[5.167, 10.264, 3.122], [9.398, 1.487, 2.775], [2.394, 1.275, 4.561], [0.228, 9.16, 7.904], [8.733, 7.058, 0.048], [1.093, 4.474, 9.87]]}}, "run_times": ["melt and quench on the learned potential PET-MAD-S 1.6 (with VASP's single points, to correct its pressure), 6 runs (99 to 102 atoms): 9,595 to 10,923 s each on 4 vCPUs (AMD EPYC).", "r²SCAN+rVV10 relaxation in VASP, 6 runs (99 to 102 atoms): 775 to 3,211 s each on 16 vCPUs (AMD EPYC, Intel Xeon).", "r²SCAN response to a field in VASP, 4 runs (101 to 102 atoms): 1,065 to 3,938 s each on 16 vCPUs (AMD EPYC, Intel Xeon).", "r²SCAN response to a field in VASP (again, by damped steps, as the Born charges had missed their sum rule), 3 runs (101 to 102 atoms): 1,326 to 2,166 s each on 16 vCPUs (Intel Xeon).", "r²SCAN+rVV10 force constants in VASP, 4 runs (101 to 102 atoms): 1,009 to 2,301 s each on 16 vCPUs (AMD EPYC, Intel Xeon).", "r²SCAN+rVV10 elastic constants in VASP, 6 runs (99 to 102 atoms): 1,771 to 5,900 s each on 16 vCPUs (AMD EPYC, Intel Xeon).", "HSE06 levels in VASP, 4 runs (101 to 102 atoms): 168 to 560 s each on 16 vCPUs (AMD EPYC, Intel Xeon).", "r²SCAN optical spectrum in VASP, 4 runs (101 to 102 atoms): 540 to 1,412 s each on 16 vCPUs (AMD EPYC, Intel Xeon)."]}